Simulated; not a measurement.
{"reaction": "[Ca(H₂O)₈]²⁺ + C₆H₅O₇³⁻ ⇌ [Ca(C₆H₅O₇)(H₂O)₅]⁻ + 3 H₂O", "what": "Binding of C₆H₅O₇³⁻, to give Ca(II) with 1 × citrate, at a net charge of −1", "ligand": {"name": "citrate", "as_a_neutral_molecule": "C₆H₈O₇", "SMILES_without_its_movable_protons,_and_with_its_donors_numbered": "[O-:1]C(CC([O-:4])=[O:5])(CC([O-:6])=[O:7])C([O-:2])=[O:3]"}, "about": "An equilibrium in water at 25 °C and infinite dilution, of the sort that decides what wet etches, cleans and polishes dissolve and keep in solution. A complex here has one central atom, and is given in its lowest form found, with whatever number of bound waters that has. Ions and ligands are crossed to fill series, so many of these species would really precipitate, polymerise or react further, or form too slowly to be seen, and none of that is considered.", "series": ["Binding of C₆H₅O₇³⁻, to give M(II) with 1 × citrate, at a net charge of −1", "Binding of L, with a charge of −3, to give Ca(II) with 1 × L, at a net charge of −1", "Binding of C₆H₅O₇³⁻, to give Ca(II) with n × citrate, at a net charge of +2 − 3n"], "method": {"solvent": "There are two models of the water, both inside a continuum. The fuller one gives each solute 12 explicit outer waters, beyond any that are bound to its centre. The other has no outer waters. The continuum has no hydrogen bonds, and hydrates small or highly charged ions too weakly, so without outer waters a reaction that neutralises charge is often too favourable by many powers of ten.", "structures": "The learned potential OrbMol-v2, with a cheap continuum and corrections from DFT, searched the number of bound waters, the donors, the protons' places, the shape and the conformation. The lowest forms were then relaxed in B3LYP-D4 by PySCF, in C-PCM water with SMD's radii, with def2-SVP on H to F, def2-TZVP on heavier atoms (less the main groups' f functions), and diffuse functions on N, chalcogens and halogens. They were ranked by their free energy in ωB97M-V, the main method, less 8 kJ/mol for each bound water, which is our estimate of its gain from outer waters. The lowest was given outer waters, as were any close second and any likely form with one or two more bound waters, which may last only among outer ones. The lowest of those was then taken, by that method and the potential's vibrations, or by DFT's own where those were in doubt. It's used in every method. The model with no outer waters uses the form from which that cluster was begun, which needn't be its own lowest. Except under its clusters, a species is described below as it is with no outer waters.", "outer_waters": "The learned potential searched about 250 arrangements of the outer waters on that form, and B3LYP-D4 relaxed the whole of the likeliest cluster in which the solute keeps its protons and ligands. Its vibrations are from one-sided differences of DFT's forces, less the potential's estimate of their anharmonic error. A solute X has the chemical potential of X(H₂O)₁₂, less that of (H₂O)₁₂ at a twelfth of the liquid's concentration. One minimum so stands for the liquid's many arrangements. Bound waters may come off as it relaxes, which leaves more than 12 outer ones, and those further ones are subtracted at water's own chemical potential. The solute's conformation isn't searched again among the waters, so it may keep an inner hydrogen bond that they would really open. A free ligand, or an ion with only water's ligands, usually has the mean of two or three independent searches. Any CCSD(T) value with outer waters is ωB97M-V's, plus what CCSD(T) changes in the reaction without them, in which each proton is for this counted as H₃O⁺ less H₂O. There is none if a species has another form among the waters.", "free_energies": "All methods share the terms for nuclear motion: a rigid rotor with B3LYP-D4's unscaled harmonic vibrations, from differences of its forces, with Grimme's free-rotor entropy for modes under about 100 cm⁻¹. Small imaginary wavenumbers, which waters' nearly free turns often give, count as real. The terms include the spin's multiplicity and the symmetry number, which for a complex and its clusters is that of its donors on the nearest ideal polyhedron, halved if it's chiral and its ligand isn't. A linear complex has the whole molecule's, if that is larger. Other forms, conformers and orbital degeneracy aren't counted. Solutes are at 1 mol/L, and water is the pure liquid.", "energies": "Final energies are single points by PySCF, in the def2-TZVPD basis with density fitting, in SMD's continuum of water at 25 °C, with SMD18's radii for Br and I and at least 2 Å for each metal. Elements past Kr have def2's scalar-relativistic core potentials, and there is no other relativity, no spin–orbit coupling and no counterpoise correction. The second continuum is C-PCM, with 1.2 times the van der Waals radii (1.32 Å for H, and at least 2.4 Å for metals) and no surface tensions. The values in a vacuum are on the same structures. There most ions with two or more negative charges don't bind their last electrons, which only the basis holds in.", "water": "With outer waters, a water molecule's chemical potential is the step from (H₂O)₁₂ to (H₂O)₁₃, by the means of about 16 searches of each. Without them, it's that of one molecule in the continuum, at 55.34 mol/L.", "properties": "Charges, spins and Wiberg's bond orders are of ωB97M-V's orbitals in SMD, in intrinsic atomic orbitals that are built on the free atoms' Hartree–Fock orbitals. The frontier levels are that calculation's too, where the lowest empty one is often a diffuse state, and the dipole is about the centre of mass.", "tests": "Of 464 species that were searched again with twice the starts, 13 came out over 14 kJ/mol lower with outer waters, which is 2.5 powers of ten in a constant, and 13 as much higher. The largest fall was 25 kJ/mol. Of 925 searches of outer waters on ions that had several, 1 ended over 25 kJ/mol above their middle one, or the lower of two. Such a stray is left out, but wouldn't be noticed in a complex with a ligand, which nearly always has only one. In 189 reactions with no outer waters, ωB97M-V/def2-QZVPPD was 2.9 kJ/mol from the main method on average (4.2% of their free energies' mean size). In 189 reactions with no outer waters, ωB97M-V by Psi4 was 0.9 kJ/mol from the main method on average (1.3% of their free energies' mean size).", "runs": "The runs below include those on rival forms, whose warnings needn't apply to the forms that are used."}, "results": [{"model": "with 12 outer waters", "equation": "[Ca(H₂O)₈]²⁺ + C₆H₅O₇³⁻ ⇌ [Ca(C₆H₅O₇)(H₂O)₅]⁻ + 3 H₂O", "known_error": "Against 553 binding constants that were measured, or follow from measured constants, ωB97M-V's values with 12 outer waters were 2.5 powers of ten off on average (50% of their mean size), with a mean error of +1.8. The other methods' average misses were: PBE0-D3(BJ) 3.3, r²SCAN-D4 2.9, CCSD(T) 2.5 (on 131). Between like-charged cases that differ only in the ion or the ligand, the 2741 changes were off by 67% of their measured mean size, and 92% of the 1754 of a power of ten or more had the right sign. Within one oxidation state, the 2708 changes were off by 67% of their measured mean size, and 92% of the 1736 of a power of ten or more had the right sign. The check of ωB97M-V, whose marks were 2 powers of ten, 50% and 85%, was missed. For the 80 with a ligand that we class, like this one, as binding by three or more donors, the mean error was +6.2, with a standard deviation of 4.0. For the 16 with this case's charges, the mean error was +4.6, with a standard deviation of 1.6. For the 14 with this ion, the mean error was +2.7, with a standard deviation of 3.2. For the 14 with this ligand, the mean error was +4.2, with a standard deviation of 1.5.", "scatter": "Independent searches of one solute's outer waters scatter by about 6 kJ/mol, which here is a standard deviation of about 1.4 in the value.", "log₁₀ K of binding": {"ωB97M-V": 8.9, "PBE0-D3(BJ)": 11.3, "r²SCAN-D4": 10.8}, "agreement": "The 3 methods agree in sign, and span 2.4, or 27% of ωB97M-V's value. They share the structures and the model of the water, whose errors aren't in that spread."}, {"model": "with no outer waters", "equation": "[Ca(H₂O)₉]²⁺ + C₆H₅O₇³⁻ ⇌ [Ca(C₆H₅O₇)(H₂O)₅]⁻ + 4 H₂O", "known_error": "Against 553 binding constants that were measured, or follow from measured constants, ωB97M-V's values with no outer waters were 9.3 powers of ten off on average (185% of their mean size), with a mean error of +9.3. The other methods' average misses were: PBE0-D3(BJ) 10.0, r²SCAN-D4 10.1, LC-ωPBE-D3(BJ) 10.4, CCSD(T) 9.1 (on 188). Between like-charged cases that differ only in the ion or the ligand, the 2741 changes were off by 121% of their measured mean size, and 93% of the 1754 of a power of ten or more had the right sign. Within one oxidation state, the 2708 changes were off by 120% of their measured mean size, and 93% of the 1736 of a power of ten or more had the right sign. The check of ωB97M-V, whose marks were 2 powers of ten, 50% and 85%, was missed. For the 80 with a ligand that we class, like this one, as binding by three or more donors, the mean error was +16.8, with a standard deviation of 9.9. For the 16 with this case's charges, the mean error was +13.9, with a standard deviation of 3.7. For the 14 with this ion, the mean error was +9.7, with a standard deviation of 5.2. For the 14 with this ligand, the mean error was +14.1, with a standard deviation of 5.5.", "log₁₀ K of binding": {"ωB97M-V": 16.8, "PBE0-D3(BJ)": 17.8, "r²SCAN-D4": 16.8, "LC-ωPBE-D3(BJ)": 18.4}, "agreement": "The 4 methods agree in sign, and span 1.6, or 10% of ωB97M-V's value. They share the structures and the model of the water, whose errors aren't in that spread.", "in_another_continuum": {"ωB97M-V in C-PCM": 23.0}}], "free_energy's_parts_kJ_per_mol": {"ωB97M-V energy in a vacuum": -1922.4, "ωB97M-V SMD solvation": 1868.7, "B3LYP-D4 nuclear motion, with spin and symmetry": -42.2, "total with no outer waters": -95.9, "ωB97M-V change to the model with outer waters": 44.9, "total with 12 outer waters": -51.0}, "species": [{"species": "[Ca(H₂O)₉]²⁺", "spin": "singlet", "coordination_number": 9, "shape": "tricapped trigonal prismatic", "bonds_to_the_centre": [{"donor": "H₂O", "B3LYP-D4_lengths_Å": [2.472, 2.479, 2.487, 2.487, 2.497, 2.512, 2.567, 2.656, 2.677], "ωB97M-V_bond_orders": [0.06, 0.06, 0.05, 0.06, 0.05, 0.05, 0.04, 0.04, 0.04]}], "ωB97M-V_charges_e": {"Ca": 1.75, "H₂O, on average": 0.03}, "most_positive_proton": {"on": "O", "ωB97M-V_charge_e": 0.421, "B3LYP-D4_bond_length_Å": 0.97}, "ωB97M-V_levels_eV": {"highest filled": -11.918, "lowest empty": 0.294}, "ωB97M-V_dipole_D": 3.21, "ωB97M-V_SMD_solvation_energy_kJ_per_mol": -825.2, "B3LYP-D4_zero_point_energy_kJ_per_mol": 558.8, "symmetry_number": 6, "searched": {"relaxations by the learned potential": 264, "constitutions ranked by DFT": 12, "forms that DFT began to relax": 6}, "other_forms": [{"form": "[Ca(H₂O)₈]²⁺", "spin": "singlet", "shape": "square antiprismatic", "donors": {"H₂O": 8}, "free_energy_above_it_with_no_outer_waters_kJ_per_mol": {"ωB97M-V": -18.5, "PBE0-D3(BJ)": -20.8, "r²SCAN-D4": -16.7, "LC-ωPBE-D3(BJ)": -23.5}}, {"form": "[Ca(H₂O)₇]²⁺", "spin": "singlet", "shape": "pentagonal bipyramidal", "donors": {"H₂O": 7}, "free_energy_above_it_with_no_outer_waters_kJ_per_mol": {"ωB97M-V": -15.8, "PBE0-D3(BJ)": -21.1, "r²SCAN-D4": -13.0, "LC-ωPBE-D3(BJ)": -25.9}}], "forms_compared_with_outer_waters": {"about": "Each is from its own search, and as DFT left it. Their free energies are by ωB97M-V and the learned potential's vibrations, and are unsure by about 10 kJ/mol. ", "forms": [{"form": "[Ca(H₂O)₈]²⁺", "spin": "singlet", "shape": "dodecahedral", "donors": {"H₂O": 8}, "free_energy_kJ_per_mol": 0}, {"form": "[Ca(H₂O)₈]²⁺", "spin": "singlet", "shape": "square antiprismatic", "donors": {"H₂O": 8}}]}, "its_clusters_with_outer_waters": [{"its_form_in_this_cluster": {"form": "[Ca(H₂O)₈]²⁺", "spin": "singlet", "shape": "dodecahedral", "donors": {"H₂O": 8}}, "hydrogen_bonds_given_to_the_outer_waters": 13, "hydrogen_bonds_taken_from_them": 6, "ωB97M-V_charge_on_them_e": 0.41, "B3LYP-D4_bonds_to_the_centre_Å": {"H₂O": [2.457, 2.47, 2.472, 2.488, 2.489, 2.501, 2.555, 2.726]}, "ωB97M-V_chemical_potential_less_that_with_no_outer_waters_kJ_per_mol": 3.6}, {"its_form_in_this_cluster": {"form": "[Ca(H₂O)₈]²⁺", "spin": "singlet", "shape": "square antiprismatic", "donors": {"H₂O": 8}}, "hydrogen_bonds_given_to_the_outer_waters": 13, "hydrogen_bonds_taken_from_them": 5, "ωB97M-V_charge_on_them_e": 0.48, "B3LYP-D4_bonds_to_the_centre_Å": {"H₂O": [2.448, 2.454, 2.456, 2.528, 2.542, 2.543, 2.567, 2.571]}, "ωB97M-V_chemical_potential_less_that_with_no_outer_waters_kJ_per_mol": 7.1}]}, {"species": "C₆H₅O₇³⁻", "spin": "singlet", "the_ligands'_movable_protons_are_on": {"alcohol O": 1}, "most_positive_proton": {"on": "O", "ωB97M-V_charge_e": 0.385, "B3LYP-D4_bond_length_Å": 0.98}, "ωB97M-V_most_negative_donor's_charge_e": -0.79, "ωB97M-V_levels_eV": {"highest filled": -9.117, "lowest empty": 1.081}, "ωB97M-V_dipole_D": 4.81, "ωB97M-V_SMD_solvation_energy_kJ_per_mol": -1658.4, "B3LYP-D4_zero_point_energy_kJ_per_mol": 300.8, "symmetry_number": 1, "searched": {"relaxations by the learned potential": 264, "constitutions ranked by DFT": 3, "forms that DFT began to relax": 4}, "its_clusters_with_outer_waters": [{"hydrogen_bonds_given_to_the_outer_waters": 0, "hydrogen_bonds_taken_from_them": 10, "ωB97M-V_charge_on_them_e": -0.82, "ωB97M-V_chemical_potential_less_that_with_no_outer_waters_kJ_per_mol": -39.9}, {"hydrogen_bonds_given_to_the_outer_waters": 0, "hydrogen_bonds_taken_from_them": 12, "ωB97M-V_charge_on_them_e": -0.9, "ωB97M-V_chemical_potential_less_that_with_no_outer_waters_kJ_per_mol": -43.4}, {"hydrogen_bonds_given_to_the_outer_waters": 0, "hydrogen_bonds_taken_from_them": 12, "ωB97M-V_charge_on_them_e": -0.86, "ωB97M-V_chemical_potential_less_that_with_no_outer_waters_kJ_per_mol": -43.7}]}, {"species": "[Ca(C₆H₅O₇)(H₂O)₅]⁻", "spin": "singlet", "coordination_number": 8, "shape": "dodecahedral", "bonds_to_the_centre": [{"donor": "carboxyl O (like atom 2) of C₆H₅O₇", "B3LYP-D4_lengths_Å": [2.405], "ωB97M-V_bond_orders": [0.06]}, {"donor": "alcohol OH of C₆H₅O₇", "B3LYP-D4_lengths_Å": [2.419], "ωB97M-V_bond_orders": [0.05]}, {"donor": "carboxyl O (like atom 4) of C₆H₅O₇", "B3LYP-D4_lengths_Å": [2.422], "ωB97M-V_bond_orders": [0.06]}, {"donor": "H₂O", "B3LYP-D4_lengths_Å": [2.445, 2.462, 2.484, 2.493, 2.537], "ωB97M-V_bond_orders": [0.06, 0.06, 0.05, 0.06, 0.04]}], "ωB97M-V_charges_e": {"Ca": 1.75, "C₆H₅O₇": -2.78, "H₂O, on average": 0.01}, "the_ligands'_movable_protons_are_on": {"alcohol O, bound to the centre": 1}, "most_positive_proton": {"on": "O", "ωB97M-V_charge_e": 0.424, "B3LYP-D4_bond_length_Å": 0.97}, "ωB97M-V_levels_eV": {"highest filled": -9.429, "lowest empty": 0.553}, "ωB97M-V_dipole_D": 29.04, "ωB97M-V_SMD_solvation_energy_kJ_per_mol": -491.7, "B3LYP-D4_zero_point_energy_kJ_per_mol": 622.0, "symmetry_number": 0.5, "searched": {"relaxations by the learned potential": 308, "constitutions ranked by DFT": 32, "forms that DFT began to relax": 9}, "other_forms": [{"form": "[Ca(C₆H₅O₇)(H₂O)₄]⁻", "spin": "singlet", "shape": "capped octahedral", "donors": {"alcohol OH of C₆H₅O₇": 1, "carboxyl O (like atom 4) of C₆H₅O₇": 1, "carboxyl O (like atom 2) of C₆H₅O₇": 1, "H₂O": 4}, "the_ligands'_movable_protons_are_on": {"alcohol O, bound to the centre": 1}, "free_energy_above_it_with_no_outer_waters_kJ_per_mol": {"ωB97M-V": -2.2, "PBE0-D3(BJ)": -5.2, "r²SCAN-D4": -0.3, "LC-ωPBE-D3(BJ)": -7.6}}, {"form": "[Ca(C₆H₅O₇)(H₂O)₃]⁻", "spin": "singlet", "shape": "octahedral", "donors": {"alcohol OH of C₆H₅O₇": 1, "carboxyl O (like atom 4) of C₆H₅O₇": 1, "carboxyl O (like atom 2) of C₆H₅O₇": 1, "H₂O": 3}, "the_ligands'_movable_protons_are_on": {"alcohol O, bound to the centre": 1}, "free_energy_above_it_with_no_outer_waters_kJ_per_mol": {"ωB97M-V": 3.8, "PBE0-D3(BJ)": -4.5, "r²SCAN-D4": 7.9, "LC-ωPBE-D3(BJ)": -9.2}}], "B3LYP-D4_harmonic_wavenumbers_cm⁻¹": "27 38 45 48 57 70 78 79 89 92 98 108 119 127 134 138 141 148 158 177 181 190 207 218 222 230 236 246 254 270 274 286 300 305 318 346 377 383 390 396 408 410 418 497 526 555 583 610 618 622 676 710 748 834 840 897 911 918 948 953 1074 1086 1170 1190 1271 1299 1312 1380 1392 1406 1428 1434 1471 1544 1560 1573 1578 1589 1593 1602 1616 3050 3059 3118 3149 3179 3564 3615 3690 3771 3772 3821 3821 3828 3847 3850", "B3LYP-D4_atoms_Å": "Ca 0.000 0.000 0.000; O -1.880 0.705 -1.349; C -2.461 -0.377 -2.084; C -1.757 -0.445 -3.441; C -0.236 -0.643 -3.409; O 0.350 -0.717 -4.515; O 0.357 -0.721 -2.285; C -3.970 -0.096 -2.248; C -4.700 0.129 -0.914; O -5.849 -0.345 -0.765; O -4.090 0.825 -0.030; C -2.287 -1.732 -1.323; O -1.684 -1.705 -0.209; O -2.763 -2.756 -1.861; H -1.954 0.493 -3.986; H -2.189 -1.255 -4.048; H -4.452 -0.907 -2.805; H -4.081 0.830 -2.839; O 2.414 0.091 -0.772; O -1.734 0.569 1.698; O 1.216 0.587 2.058; O 0.845 -2.253 0.615; O 0.293 2.403 -0.345; H -2.603 0.999 -0.729; H 2.827 0.955 -0.924; H 2.081 -0.195 -1.649; H -2.630 0.592 1.307; H -1.672 1.371 2.238; H 0.808 0.425 2.923; H 2.141 0.317 2.163; H 1.173 -2.483 1.497; H -0.019 -2.698 0.528; H -0.450 2.926 -0.683; H 0.733 2.973 0.304", "forms_compared_with_outer_waters": {"about": "Each is from its own search, and as DFT left it. Their free energies are by ωB97M-V and the learned potential's vibrations, and are unsure by about 10 kJ/mol. ", "forms": [{"form": "[Ca(C₆H₅O₇)(H₂O)₅]⁻", "spin": "singlet", "shape": "square antiprismatic", "donors": {"alcohol OH of C₆H₅O₇": 1, "carboxyl O (like atom 4) of C₆H₅O₇": 1, "carboxyl O (like atom 2) of C₆H₅O₇": 1, "H₂O": 5}, "the_ligands'_movable_protons_are_on": {"alcohol O, bound to the centre": 1}, "free_energy_kJ_per_mol": 0}, {"form": "[Ca(C₆H₅O₇)(H₂O)₄]⁻", "spin": "singlet", "shape": "capped trigonal prismatic", "donors": {"alcohol OH of C₆H₅O₇": 1, "carboxyl O (like atom 4) of C₆H₅O₇": 1, "carboxyl O (like atom 2) of C₆H₅O₇": 1, "H₂O": 4}, "the_ligands'_movable_protons_are_on": {"alcohol O, bound to the centre": 1}, "free_energy_kJ_per_mol": 1}]}, "its_clusters_with_outer_waters": [{"hydrogen_bonds_given_to_the_outer_waters": 9, "hydrogen_bonds_taken_from_them": 10, "ωB97M-V_charge_on_them_e": -0.18, "B3LYP-D4_bonds_to_the_centre_Å": {"carboxyl O (like atom 2) of C₆H₅O₇": [2.415], "alcohol OH of C₆H₅O₇": [2.447], "carboxyl O (like atom 4) of C₆H₅O₇": [2.508], "H₂O": [2.43, 2.504, 2.51, 2.517, 2.606]}, "ωB97M-V_chemical_potential_less_that_with_no_outer_waters_kJ_per_mol": -28.2}], "the_first_cluster's_B3LYP-D4_atoms_Å": "Ca 0.000 0.000 0.000; O -1.375 0.828 -1.847; C -2.130 -0.213 -2.474; C -1.322 -0.708 -3.670; C 0.046 -1.286 -3.317; O 0.753 -1.727 -4.260; O 0.414 -1.307 -2.100; C -3.498 0.353 -2.913; C -4.284 1.028 -1.782; O -5.523 0.846 -1.718; O -3.631 1.766 -0.970; C -2.373 -1.376 -1.466; O -2.120 -1.128 -0.251; O -2.807 -2.467 -1.901; H -1.167 0.128 -4.370; H -1.884 -1.477 -4.218; H -4.106 -0.438 -3.369; H -3.316 1.123 -3.682; O 2.492 0.105 -0.281; O -1.909 1.147 1.353; O 0.797 0.372 2.359; O 0.369 -2.248 0.845; O 0.472 2.444 -0.271; H -2.054 1.403 -1.409; H 2.759 0.905 -0.793; H 2.806 -0.667 -0.808; H -2.657 1.176 0.728; H -1.820 2.068 1.690; H 0.138 -0.019 2.972; H 1.662 -0.062 2.531; H 1.266 -2.643 0.933; H -0.203 -2.954 0.474; H -0.335 2.971 -0.489; H 0.778 2.805 0.591; O 2.993 -3.174 0.990; H 3.092 -2.933 0.043; H 3.281 -2.373 1.478; O -6.790 2.147 0.318; H -6.296 1.691 -0.412; H -6.110 2.650 0.789; O -1.590 -0.567 3.459; H -1.889 0.069 2.764; H -1.960 -0.237 4.291; O -2.952 -2.579 1.885; H -2.720 -2.067 1.070; H -2.511 -2.067 2.591; O -0.191 -1.717 -6.807; H 0.546 -2.044 -7.344; H 0.154 -1.717 -5.876; O -1.509 -4.206 -0.051; H -1.994 -3.964 0.762; H -1.986 -3.697 -0.746; O -1.845 3.966 -0.570; H -1.864 4.045 0.408; H -2.555 3.326 -0.775; O 3.351 -0.641 2.168; H 4.133 -0.211 2.544; H 3.216 -0.239 1.273; O 2.861 -2.258 -1.636; H 3.381 -2.341 -2.448; H 1.934 -2.012 -1.918; O 2.762 2.423 -1.735; H 1.898 2.607 -1.292; H 3.367 3.104 -1.405; O 1.072 3.057 2.359; H 1.874 3.388 2.790; H 1.043 2.078 2.514; O -1.542 3.761 2.206; H -1.964 4.110 3.004; H -0.582 3.662 2.415"}], "run_times": ["a search by a learned potential (OrbMol-v2, with a cheap continuum), with single points by B3LYP-D4 in C-PCM water in PySCF, 2 runs (3 to 28 atoms): 18 to 263 s each on 8 vCPUs (AMD EPYC).", "relaxation of the likeliest forms by B3LYP-D4 in C-PCM water, in PySCF, 3 runs (18 to 28 atoms): 233 to 1,302 s each on 8 vCPUs (AMD EPYC).", "a search by a learned potential (OrbMol-v2, with a cheap continuum), with single points and forces by B3LYP-D4 in C-PCM water in PySCF (28 atoms): 265 s on 8 vCPUs (AMD EPYC).", "relaxation of the likeliest forms by B3LYP-D4 in C-PCM water, in PySCF (3 atoms): 17 s on 4 vCPUs (AMD EPYC).", "vibrations by B3LYP-D4 in C-PCM water, in PySCF (3 atoms): 5 s on 4 vCPUs (AMD EPYC).", "def2-TZVPD single points in PySCF, in four functionals in SMD water, and in ωB97M-V also in C-PCM and a vacuum, 10 runs (3 to 28 atoms): 11 to 1,006 s each on 4 vCPUs (AMD EPYC, Intel Xeon).", "vibrations by B3LYP-D4 in C-PCM water, in PySCF, 6 runs (18 to 28 atoms): 273 to 2,109 s each on 16 vCPUs (AMD EPYC, Intel Xeon).", "a search of outer waters by a learned potential (OrbMol-v2, with a cheap continuum), 9 runs (54 to 70 atoms): 1,003 to 1,670 s each on 32 vCPUs (AMD EPYC).", "relaxation with outer waters by B3LYP-D4 in C-PCM water, in PySCF, 7 runs (54 to 64 atoms): 632 to 1,506 s each on 16 vCPUs (AMD EPYC, Intel Xeon).", "def2-TZVPD single points in PySCF, in three functionals in SMD water, 7 runs (54 to 64 atoms): 712 to 1,053 s each on 32 vCPUs (AMD EPYC).", "vibrations with outer waters by B3LYP-D4 in C-PCM water, in PySCF, 17 runs (54 to 70 atoms): 1,976 to 8,256 s each on 32 vCPUs (AMD EPYC, Intel Xeon).", "a search by a learned potential (OrbMol-v2, with a cheap continuum), with single points by B3LYP-D4 in C-PCM water in PySCF (18 atoms): 146 s on 16 vCPUs (Intel Xeon).", "a search by a learned potential (OrbMol-v2, with a cheap continuum), with single points and forces by B3LYP-D4 in C-PCM water in PySCF (40 atoms): 2,133 s on 16 vCPUs (AMD EPYC).", "relaxation of the likeliest forms by B3LYP-D4 in C-PCM water, in PySCF (40 atoms): 1,770 s on 16 vCPUs (AMD EPYC).", "def2-TZVPD single points in PySCF, in four functionals in SMD water, and in ωB97M-V also in C-PCM and a vacuum, 3 runs (28 to 34 atoms): 820 to 1,942 s each on 8 vCPUs (AMD EPYC, Intel Xeon).", "def2-TZVPD single points in PySCF, in four functionals in SMD water, and in ωB97M-V also in C-PCM and a vacuum (40 atoms): 1,036 s on 16 vCPUs (AMD EPYC).", "vibrations by B3LYP-D4 in C-PCM water, in PySCF, 2 runs (31 to 34 atoms): 879 to 1,484 s each on 32 vCPUs (AMD EPYC).", "relaxation with outer waters by B3LYP-D4 in C-PCM water, in PySCF, 2 runs (67 to 70 atoms): 1,086 to 1,562 s each on 32 vCPUs (AMD EPYC).", "def2-TZVPD single points in PySCF, in three functionals in SMD water, 2 runs (67 to 70 atoms): 1,275 to 1,689 s each on 60 vCPUs (Intel Xeon)."]}